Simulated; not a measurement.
{"step": "CNH* → CN* + H*", "face": "ZrSi₂(021)", "about": "Part of a network of reactions for the thermal atomic layer deposition of ZrSi2 on itself. The slab was cut from the crystal at rev-vdW-DF2's lattice (a = 3.698, b = 14.789, c = 3.674 Å), and is 8.9 Å thick, with its lowest 56% of atoms held and Si outermost. In rev-vdW-DF2 it had the lowest surface energy, by only 2.8%, of 36 endings of 9 low-index faces that aren't polar, each in its smallest cell, at chemical potentials midway between those of the film's equilibria with its two neighbouring solids. In rev-vdW-DF2's tests of this slab with Cl, CO and an adatom, a finer k-mesh than the energies' moved an energy of adsorption by up to 0.02 eV (1.3%), a wider cell (where the site was the same) by 0.03 eV (2.3%), and more held layers by 0.10 eV (7.1%), where the percentages are of those energies' mean size. By rev-vdW-DF2's static energies this ending would take up more Si even at the film's Si-poor limit, so a lone fragment here binds to a face that would probably be partly covered.", "method": "Plane-wave PAW DFT in our DFT code. rev-vdW-DF2 made the structures and vibrations, from starts that learned potentials proposed, and r²SCAN+rVV10, optB88-vdW and RPBE are single points on those structures. optB88-vdW is close kin to rev-vdW-DF2, so their agreement shows little, and RPBE has no dispersion, so it binds large fragments too weakly. A star marks what is adsorbed. Each fragment is alone in its cell on a clean face, where a film that grows is crowded and rough. Energies are electronic, with no zero-point energy unless they say so. The slab is Zr18Si36, with its lowest 30 atoms held, in a cell of 0.92 nm² by 25 Å, with a dipole correction. Its k-mesh is 2×2 shifted for structures and 3×3 for energies, which are extrapolated from a Gaussian smearing of 0.2 eV. Each energy had a search for lower electronic states. rev-vdW-DF2's also tested for a magnet, and the other methods have spin only where it found one. Wavenumbers are with the slab held still, so by the reduced mass the stretch of a bond to one of its atoms is too low, by up to about half where that atom is much the lighter. Reactants and products are each at their lowest found, and apart, from runs that aren't among those timed here. Atoms count as bonded within 1.22 times the sum of their covalent radii plus 0.1 Å, and hollows of different stacking aren't told apart.", "search": "The learned potential PET-MAD began 18 scans and 40 guesses with the bonds half made, and refined the lowest, which it also tried at 24 other places. Another learned potential climbed from 32 copies of the lowest tops. DFT tried 3 of the lowest paths, and a lower one may exist. Moves between sites and conformers are taken to be faster than the step. One calculator jumped between all these structures, which is the likely cause of any warning on its trajectory's energy.", "known_errors": ["Against 15 barriers of small molecules on Ru, Rh, Ir and NiAl, derived from measurements (three are those of functionals that match molecular beams, one of them RPBE), the mean absolute error was 0.41 eV (46% of the mean size) in rev-vdW-DF2, 0.50 (55%) in r²SCAN+rVV10, 0.35 (39%) in optB88-vdW and 0.16 (18%) in RPBE. On average rev-vdW-DF2 put the 7 from the gas 0.56 eV (77%) too low, the 5 splittings on the surface 0.29 eV (31%) too low and the 3 recombinations 0.28 eV (22%) too high. In rev-vdW-DF2, 29 differences between them of over 0.2 eV (0.87 on average) were 58% off, and 86% had the right sign. So rev-vdW-DF2 missed our pass mark (0.2 eV and 25%, with differences under 50% off and 85% right in sign). RPBE met it. Trends between faces are barely tested. No measured case had a halogen, a precursor or a large ligand, or was on Mo or a silicide.", "A random 162 steps were searched again on PET-MAD alone, about three times as hard and from another seed. In rev-vdW-DF2 its top was over 0.1 eV lower (about 14% of a typical barrier) in 24, and that much higher in 11. Only 10 of the lower ones were converged saddles that lead to the products, and those were at most 0.5 eV lower.", "As a test of the program alone, VASP made r²SCAN+rVV10 single points on the same structures for 1099 steps of smaller fragments without spin. Its barriers differed from our DFT code's by a mean 0.004 eV (0.6% of their mean size), and by at most 0.03."], "outcome": "The top is a saddle that was converged on DFT's forces, with a negative curvature along its mode. DFT relaxations from its two sides gave the structures before and after it. Those could stop at 0.05 eV/Å, so either may be a shelf and no true minimum.", "top_above_the_reactants_eV": {"rev-vdW-DF2": 0.75, "r²SCAN+rVV10": 0.74, "optB88-vdW": 0.76, "RPBE": 0.54, "range": "0.22 eV, 32% of their mean size (0.02 eV without RPBE)"}, "reaction_energy_eV": {"rev-vdW-DF2": -0.47, "r²SCAN+rVV10": -0.57, "optB88-vdW": -0.52, "RPBE": -0.67, "range": "0.20 eV, 36% of their mean size (0.10 eV without RPBE)", "signs": "agree"}, "rates": {"about": "By transition-state theory, at kT/h over the highest in free energy of the top and the two sides, with no tunnelling, diffusion or count of equivalent paths. Where two fragments meet, a constant is per site, and is to be multiplied by both coverages. The adsorbate's atoms vibrate harmonically on a rigid slab, with imaginary modes and those under 50 cm⁻¹ raised to that, which understates the entropy of what is loosely bound.", "°C": [200, 300, 400], "forward": {"rev-vdW-DF2_zero_point_change_to_the_top_eV": -0.2, "rev-vdW-DF2_prefactor_over_the_top_at_300_°C_per_s": "3.1e+13", "log10_rate_constant_per_s": {"rev-vdW-DF2": [7.5, 8.7, 9.5], "r²SCAN+rVV10": [7.6, 8.7, 9.5], "optB88-vdW": [7.4, 8.5, 9.4], "RPBE": [9.7, 10.5, 11.0], "range": [2.3, 2.0, 1.6], "range_without_RPBE": [0.2, 0.2, 0.1]}}, "backward": {"rev-vdW-DF2_zero_point_change_to_the_top_eV": -0.07, "rev-vdW-DF2_prefactor_over_the_top_at_300_°C_per_s": "6.2e+12", "log10_rate_constant_per_s": {"rev-vdW-DF2": [0.6, 2.8, 4.3], "r²SCAN+rVV10": [-0.4, 1.9, 3.6], "optB88-vdW": [-0.1, 2.2, 3.8], "RPBE": [0.6, 2.8, 4.3], "range": [1.0, 0.9, 0.7], "range_without_RPBE": [1.0, 0.9, 0.7]}}}, "in_rev-vdW-DF2": {"apart": {"CNH*": "C to 1 Si and 2 Zr; N to 1 Si and 1 Zr", "CN*": "C to 1 Si and 1 Zr; N to 1 Zr", "H*": "H to 1 Si and 1 Zr"}, "along_the_path": {"before": {"eV_against_the_top_on_the_structures_mesh": -0.12, "parting_N2–H3_Å": 1.05, "bonded": "C to 1 Si and 1 Zr; N to 1 Zr"}, "top": {"eV_against_the_top_on_the_structures_mesh": 0.0, "parting_N2–H3_Å": 1.29, "bonded": "C to 1 Si and 1 Zr; N to 1 Zr; H to 1 Si and 1 Zr"}, "after": {"eV_against_the_top_on_the_structures_mesh": -0.75, "parting_N2–H3_Å": 2.6, "bonded": "C to 1 Si and 1 Zr; N to 1 Zr; H to 1 Si and 1 Zr"}}, "at_the_top": {"bonds_to_the_slab_Å": {"C1–Si(s)": [1.82], "C1–Zr(s)": [2.43], "N2–Zr(s)": [2.55], "H3–Si(s)": [1.89], "H3–Zr(s)": [2.21]}, "own_bonds_Å": {"C1–N2": 1.21, "N2–H3": 1.29}, "bader_charge_e": -1.04, "bader_charges_e": {"C1": 0.02, "N2": -1.18, "H3": 0.11}, "work_function_eV": {"clean": 4.95, "with_it": 4.98}, "d_band_centre_of_the_bonded_atoms_when_clean_eV": 1.3, "largest_move_of_a_slab_atom_Å": 0.27, "wavenumbers_cm-1": "1013i 123 278 331 423 456 615 1095 1814", "structure_Å": "C1 0.00 0.00 0.75; N2 -0.70 0.77 1.38; H3 -1.23 1.83 0.86; Zr(s) -1.43 0.76 -1.06; Si(s) 0.92 -0.82 -0.59; Si(s) -1.94 3.36 0.01"}}, "run_times": ["a search for a fragment's poses with the learned potential PET-MAD (57 atoms): 128 s on 16 vCPUs (Intel Xeon).", "a search for a step's saddles with the learned potential PET-MAD (57 atoms): 254 s on 16 vCPUs (Intel Xeon).", "rev-vdW-DF2 search for a saddle and its ends in our DFT code, with the learned potential PET-MAD choosing the steps (57 atoms): 327 s on 16 vCPUs (AMD EPYC).", "rev-vdW-DF2 relaxation of a slab in our DFT code (54 atoms): 18 s on 16 vCPUs (AMD EPYC).", "rev-vdW-DF2 single point on a slab in our DFT code, with a search for lower electronic states, 3 runs (54 to 57 atoms): 11 to 111 s each on 16 vCPUs (AMD EPYC).", "r²SCAN+rVV10 single point on a slab in our DFT code, with a search for lower electronic states, 2 runs (54 to 57 atoms): 103 to 105 s each on 16 vCPUs (Intel Xeon).", "optB88-vdW single point on a slab in our DFT code, with a search for lower electronic states, 2 runs (54 to 57 atoms): 40 to 50 s each on 16 vCPUs (AMD EPYC, Intel Xeon).", "RPBE single point on a slab in our DFT code, with a search for lower electronic states, 2 runs (54 to 57 atoms): 16 to 34 s each on 16 vCPUs (AMD EPYC).", "searches for saddles and their ends with a learned potential, and not DFT (57 atoms): 19 s on one shared H100.", "rev-vdW-DF2 force constants of an adsorbate by finite differences in our DFT code (57 atoms): 320 s on 16 vCPUs (Intel Xeon)."]}